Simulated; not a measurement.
{"formula": "UPtGa5", "space_group": "P4/mmm", "property": "Bader charges", "method": {"name": "r²SCAN, with Bader's analysis of the density", "program": "our DFT code", "known_error": "In our tests on over 100 crystals, our DFT code's and VASP's mean charges of an element differed by 0.01 e in the median, and by about 0.3 e at most, in perchlorates, where our DFT code's match a calculation with all the electrons."}, "notes": ["Sites are numbered by element in the order of the structure's list, and are given only where an element's atoms differ by 0.05 e or more.", "A Bader charge is not an oxidation state: in a salt it's usually smaller, and in an alloy it also counts how the atoms share the space.", "Our own script averages the atoms' charges, and gives any maximum of the density on a bond between two like atoms of a non-metal or metalloid to those atoms.", "Electrons between the atoms, as in an electride, count as an atom's unless the density has a maximum there.", "The values leave out spin–orbit coupling.", "The remaining notes are on the crystal's structure and ground state.", "A partly filled 5f shell has several states in r²SCAN, and a calculation can end in one that is up to 0.1 eV per atom above the lowest, with another gap and another ranking of the magnetic orders. In our tests, r²SCAN's volumes for metals with moments on uranium ran from 4% too small to 7% too large.", "DFT can miss strong correlation in the 5f bands of uranium, so the real states at the Fermi level may be quite different.", "r²SCAN can give a metal moments that are too large, or that the real one lacks, and can choose the wrong order."], "caution": "The crystal's structure or ground state is in some doubt; see the notes after the results.", "values": {"mean_charges_e": {"U": 1.24, "Pt": -1.43, "Ga": 0.04}, "charges_of_unlike_sites_e": {"Ga1": -0.35, "Ga2": 0.13}, "mean_basin_volumes_Å3": {"U": 20.5, "Pt": 22.9, "Ga": 17.1}}, "structure": {"cell": {"a": 4.327, "c": 6.873}, "sites": [["U", "1a", 0, 0, 0], ["Pt", "1b", 0, 0, 0.5], ["Ga", "1c", 0.5, 0.5, 0], ["Ga", "4i", 0, 0.5, 0.297]], "relaxed_in": "r²SCAN", "starting_structure": "a calculated one from the Materials Project"}, "ground_state": {"method": "r²SCAN", "program": "our DFT code", "energy_above_hull_meV_per_atom": 0, "magnetic_order": "antiferromagnetic"}, "notes_on_the_results": {"notes": ["The remaining notes are on the crystal's structure and ground state.", "The ground state's moments on uranium are the spins alone, without the orbital moments that spin–orbit coupling brings. The real moments on uranium, and their order, may be quite different, and in many such metals they vanish."]}, "run_times": {"this_property": ["Our DFT code, r²SCAN single point with Bader charges (14 atoms, 392 k-points, spin-polarised): 36 s on 16 vCPUs (AMD EPYC)."]}}